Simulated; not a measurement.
{"formula": "Ca2CoRhN2", "space_group": "Pmmm", "property": "magnetic ground state among collinear orders", "method": {"name": "r²SCAN", "program": "dft", "known_error": "On metals of V to Ni other than oxides and halides in our tests, it told rightly whether a magnet has a net moment or is an antiferromagnet in 82 of 96, made strong magnets' net moments 14% too large on average, and gave moments to 13 of 22 that have no magnetic order. Its competing phases and elements may have used one too. Put on one zero, their energies agreed within 0.13 meV per atom in nine of ten, but about one magnetic run in fifty ended in another state."}, "notes": ["The moments are spins alone, and a site's is that within a sphere whose radius is about 0.4 of its atom's shortest bond.", "Plain r²SCAN's moments in the antiferromagnetic metals that we tested were about right where the measured ones are large, but 1 to 2 μB too high where those are about 2 μB or less. Plain r²SCAN also gives moments, small or large, to many metals that have no magnetic order."], "caution": "Some of these results are doubtful; see the notes after them.", "structure": {"cell": {"a": 3.557, "b": 3.74, "c": 7.014}, "sites": [["Ca", "2q", 0, 0, 0.2493], ["Co", "1f", 0.5, 0.5, 0], ["Rh", "1h", 0.5, 0.5, 0.5], ["N", "1d", 0.5, 0, 0.5], ["N", "1e", 0, 0.5, 0]], "relaxed_in": "r²SCAN", "starting_structure": "a calculated one from the Open Quantum Materials Database"}, "values": {"magnetic_order": "antiferromagnetic", "kind_of_order_is_decided_in_this_method": true, "net_moment_μB_per_formula_unit": 0.0, "site_moments_μB": {"Co": [1.53, -1.53]}, "list_of_orders": [{"order": "the ground state's order (spins opposed in all of the Co–Co pairs at 3.64 Å, all at 3.73 Å and none at 6.89 Å)", "energy_meV_per_magnetic_atom": -170}, {"order": "spins opposed in all of the Co–Co pairs at 3.64 Å, all at 3.73 Å and half at 6.89 Å", "energy_meV_per_magnetic_atom": -161}, {"order": "spins opposed in all of the Co–Co pairs at 3.64 Å, half at 3.73 Å and none at 6.89 Å", "energy_meV_per_magnetic_atom": -160}, {"order": "spins opposed in all of the Co–Co pairs at 3.64 Å, all at 3.73 Å and all at 6.89 Å", "energy_meV_per_magnetic_atom": -156}, {"order": "parallel spins", "energy_meV_per_magnetic_atom": 0}]}, "ground_state": {"method": "r²SCAN", "program": "dft", "energy_above_hull_meV_per_atom": 1}, "notes_on_the_results": {"notes": ["By their coarse meshes of k-points, the list's energies can be several meV off.", "Spins are opposed in all of the Co–Co pairs at 3.56 Å and in all at 3.74 Å. The spins form alternating (110) layers, 2.6 Å apart. The pairs that N bridges at over 140° are Co–N–Co at 3.56 Å (180°), all opposed.", "This is the lowest state found from 12 collinear starts. The list's distances and energies, per Co, are from rougher runs with fewer k-points, on the structure relaxed from parallel spins. With the two compared states relaxed and with the full k-points, this state lies 217 meV per Co below parallel spins. The list leaves out further states, from −152 up.", "Without a U, r²SCAN may turn an insulating nitride with moments into a metal: in our tests HSE06 opened a gap of over 0.3 eV in 12 of 40 such metals."]}}